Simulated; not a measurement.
{"formula": "C20H13Cl2N3", "space_group": "P-1", "property": "Bader charges", "method": {"name": "r²SCAN+rVV10, with Bader's analysis of the density", "program": "our DFT code", "known_error": "In our tests on over 100 crystals, our DFT code's and VASP's mean charges of an element differed by 0.01 e in the median, and by about 0.3 e at most, in perchlorates, where our DFT code's match a calculation with all the electrons."}, "notes": ["Sites are numbered by element in the order of the structure's list, and are given only where an element's atoms differ by 0.05 e or more.", "A Bader charge is not an oxidation state: in a salt it's usually smaller, and in an alloy it also counts how the atoms share the space.", "Our own script averages the atoms' charges, and gives any maximum of the density on a bond between two like atoms of a non-metal or metalloid to those atoms.", "The remaining notes are on the crystal's structure and ground state.", "In a crystal of molecules, the gap in r²SCAN+rVV10 was typically 35 to 45% narrower than by G₀W₀ in our tests."], "structure": {"cell": {"a": 5.716, "b": 11.703, "c": 12.437, "alpha": 107.68, "beta": 91.06, "gamma": 91.51}, "sites": [["C", "2i", 0.0053, 0.283, 0.0358], ["C", "2i", 0.022, 0.1663, 0.7124], ["C", "2i", 0.0598, 0.1422, 0.1381], ["C", "2i", 0.0803, 0.2148, 0.5086], ["C", "2i", 0.1155, 0.8497, 0.4747], ["C", "2i", 0.1436, 0.2393, 0.106], ["C", "2i", 0.1472, 0.8741, 0.3732], ["C", "2i", 0.1613, 0.9101, 0.8959], ["C", "2i", 0.2198, 0.2325, 0.6981], ["C", "2i", 0.2154, 0.7698, 0.0022], ["C", "2i", 0.2469, 0.2558, 0.5951], ["C", "2i", 0.2682, 0.5295, 0.3113], ["C", "2i", 0.2975, 0.8652, 0.9663], ["C", "2i", 0.2801, 0.4464, 0.3705], ["C", "2i", 0.3431, 0.6142, 0.7075], ["C", "2i", 0.352, 0.5307, 0.7665], ["C", "2i", 0.3532, 0.7298, 0.083], ["C", "2i", 0.4005, 0.2684, 0.7876], ["C", "2i", 0.4545, 0.5409, 0.2445], ["C", "2i", 0.4745, 0.3753, 0.3617], ["H", "2i", 0.0029, 0.1454, 0.7908], ["H", "2i", 0.0703, 0.3574, 0.0086], ["H", "2i", 0.1044, 0.2294, 0.4276], ["H", "2i", 0.1206, 0.5873, 0.3183], ["H", "2i", 0.1379, 0.4381, 0.4245], ["H", "2i", 0.1949, 0.672, 0.717], ["H", "2i", 0.224, 0.9851, 0.8691], ["H", "2i", 0.2113, 0.5205, 0.8204], ["H", "2i", 0.3002, 0.9255, 0.3623], ["H", "2i", 0.3163, 0.2782, 0.1339], ["H", "2i", 0.4021, 0.3036, 0.5809], ["H", "2i", 0.4693, 0.9048, 0.9954], ["H", "2i", 0.5158, 0.69, 0.5928], ["N", "2i", 0.2947, 0.6309, 0.1096], ["N", "2i", 0.46, 0.2063, 0.8565], ["N", "2i", 0.4539, 0.6329, 0.1918], ["Cl", "2i", 0.2406, 0.0824, 0.2197], ["Cl", "2i", 0.3193, 0.9028, 0.585]], "relaxed_in": "r²SCAN+rVV10", "starting_structure": "a measured one from the Crystallography Open Database"}, "values": {"mean_charges_e": {"C": 0.12, "H": 0.08, "N": -0.95, "Cl": -0.25}, "charges_of_unlike_sites_e": {"C1": -0.02, "C2": 0.0, "C3": 0.02, "C4": 0.01, "C5": 0.03, "C6": 0.01, "C7": 0.02, "C8": 0.01, "C9": 0.01, "C10": 0.0, "C11": -0.03, "C12": -0.02, "C13": -0.02, "C14": -0.03, "C15": -0.03, "C16": -0.02, "C17": 1.03, "C18": 1.04, "C19": 0.34, "C20": -0.03, "N1": -0.7, "N2": -1.22, "N3": -0.91}, "mean_basin_volumes_Å3": {"C": 10.3, "H": 6.3, "N": 14.6, "Cl": 29.1}}, "ground_state": {"method": "r²SCAN+rVV10", "program": "our DFT code", "energy_above_hull_meV_per_atom": 290, "magnetic_order": "none"}, "notes_on_the_results": {"notes": ["The remaining notes are on the crystal's structure and ground state.", "Its volume ends 7% smaller than in the measured structure from which it began. The calculation leaves out thermal and zero-point expansion."]}, "run_times": {"this_property": ["Our DFT code, r²SCAN+rVV10 single point with Bader charges (76 atoms, 60 k-points): 54 s on 16 vCPUs (AMD EPYC)."]}}